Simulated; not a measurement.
{"formula": "Y2Ir4Ga3Ge", "space_group": "P-4m2", "property": "optical response and colour of a metal", "method": {"name": "r²SCAN", "program": "dft", "known_error": "In our tests on 21 metals, its reflectance near 633 nm missed the measured one by 4 percentage points in the median, but by 19 to 28 in copper, TiN and AuAl₂, and in an earlier test by 38 in VN."}, "notes": ["The spectrum is that of independent particles, without local fields or spin–orbit coupling. The free electrons' damping isn't calculated, but taken as 0.1 eV. The transitions between bands are smeared by 0.1 eV, and their lifetimes, which would smooth peaks and dips, are left out.", "A reflectance is a flat surface's at normal incidence, and the colour is that of its mirror reflection in daylight. They and ε are means over polarisations. The film is free-standing and has that mean ε, and the sunlight is AM1.5G. The sphere is far smaller than the wavelength, and a value for a range is a mean over photon energy.", "The lowest plasmon is taken as the first energy at which ε₁ rises through zero with an ε₂ under 2, or under 5 if that zero is sharp. The strongest peak of energy loss can lie far higher. Over 8 eV ε₁ often grazes zero, so the plasmon can be many eV wide, and another zero could have counted. Its energy hasn't been tested against measurement."], "structure": {"cell": {"a": 4.255, "c": 9.908}, "sites": [["Y", "2g", 0, 0.5, 0.2364], ["Ir", "1a", 0, 0, 0], ["Ir", "1b", 0.5, 0.5, 0], ["Ir", "2g", 0, 0.5, 0.6269], ["Ga", "1c", 0.5, 0.5, 0.5], ["Ga", "2g", 0, 0.5, 0.8719], ["Ge", "1d", 0, 0, 0.5]], "relaxed_in": "r²SCAN", "starting_structure": "a calculated one from the Alexandria database"}, "values": {"unscreened_plasma_energy_of_free_electrons_eV": 4.11, "least_unscreened_plasma_energy_over_polarisations_eV": 3.07, "polarisation_of_plasmon_and_onset": "across c", "lowest_plasmon_eV": 15.31, "interband_onset_eV": null, "reflectance_percent": {"450 nm": 53, "550 nm": 53, "633 nm": 56, "650 nm": 56}, "permittivity_at_633_nm": {"ε1": -1.3, "ε2": 21}, "interband_ε2": {"0.5 eV": 61, "0.75 eV": 30, "1 eV": 29, "1.25 eV": 23, "1.5 eV": 24, "2 eV": 20, "3 eV": 13, "5 eV": 7.1}, "plasmonic_quality_−ε1/ε2_at_633_nm": 0.06, "colour_CIELAB": {"L*": 78, "a*": 2, "b*": 1, "C*": 2}, "sunlight_absorbed_by_an_opaque_piece_percent": 42, "daylight_through_a_10_nm_film_percent": 24, "width_of_hyperbolic_range_eV": 0.0, "absorption_of_a_small_sphere_in_water_um2_per_um3": {"400 to 700 nm": 16, "700 to 1350 nm": 5.6}, "mean_interband_ε2_from_800_to_2500_nm": 30}, "ground_state": {"method": "r²SCAN", "program": "dft", "energy_above_hull_meV_per_atom": 39, "magnetic_order": "none"}, "notes_on_the_results": {"notes": ["The free electrons' plasma energy is 4.11 eV (4.5 across c and 3.1 along c). The plasmon is given for light polarised across c, where the crystal conducts best. That polarisation's ε₁ first rises through zero at 1.09 eV, but with an ε₂ of 15 that is too damped to count as a plasmon. The lowest zero that is sharp, or has little loss, is the plasmon at 15.31 eV.", "For light polarised across c, the ε₂ of the transitions between bands is already over 1 at 0.3 eV, the lowest energy that is looked at, so no onset is given. A clear window, in which it stays under 1 just above the plasmon, is looked for only where the plasmon lies under 5 eV.", "The absorption of a small sphere of it in water has no strong, clear peak between 0.5 and 5 eV, but rises to 52 μm² per μm³ by 5 eV. The sphere's plasmon needs ε₁ near −3.5 and a small ε₂.", "From 5.74 eV to 7.42 eV, ε₁ is negative for one polarisation and positive for another, and that is the widest of several such stretches. But to count as hyperbolic it has to be larger in size than ε₂ in both, and no such range is 0.05 eV wide. Within that stretch it comes nearest at 6.88 eV, where ε is 1.1 + 6.2i across c and −1.1 + 5.4i along c."]}, "run_times": {"this_property": ["r²SCAN single point with independent-particle optics (10 atoms, 294 k-points, 147-point k-mesh for the optics, 159 bands, k·p interpolation between the k-points): 1.7 min on 4 vCPUs (AMD EPYC)."]}}